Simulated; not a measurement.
{"material": "monolayer WSSe (Se side down) on In(001)", "family": "contacts to monolayer semiconductors", "design": {"channel": "Se-down-WSSe", "contact": "In", "face": "(001)"}, "system": "monolayer WSSe (Se side down) on In(001)", "channel": "WSSe (Se side down)", "contact": "In", "contact_structure": "body-centred tetragonal", "contact_face": "(001)", "method": "One unstrained sheet on a slab of the contact, relaxed in r²SCAN+rVV10 by our DFT code, with 0.1 eV of Gaussian smearing, from a structure that the learned potential PET-MAD had chosen and relaxed. The free sheet's HSE06 band edges, with spin–orbit shifts from r²SCAN in VASP, are placed by the electrostatic potential at the sheet's innermost atoms. The values are the cells' weighted mean.", "check_against_measurements": {"summary": "Against published spectra of 18 monolayers on clean conductors (such as those of Bruix et al.), hole barriers were 0.20 eV off (root mean square, and 0.64 at worst), and the change from one channel to another 0.13 eV off, while three monolayer transistors' electron barriers (Xing et al. and Liu et al.) were 0.16 to 0.63 eV under the calculated ones. The change from one contact to another is much less sure: in those spectra it was 0.23 eV off, no better than predicting no change (0.20), and in devices, mostly of thicker flakes that were calculated as one sheet, it was 0.34 eV off against 0.42, a gain that rests on one laboratory's series, with only 5 of 14 large calculated changes measured at half their size or more. One more measured contact gave no result, as its relaxation didn't settle. A later comparison, with one spectrum each of MoSSe, WSSe, PtTe₂, phosphorene, arsenene and PbI₂ (such as that of Sakano et al.), was worse: their hole barriers were 0.38 eV off (0.73 for phosphorene), and a change of channel 0.41 eV, against 0.73 for predicting none. Beyond those, only the dichalcogenides of Mo and W, PtSe₂, InSe and GaSe were compared. The other properties, the metallic compounds and most of the other contacts weren't.", "properties": {"electron barrier": {"bar": "missed, with an error of 0.23 eV in a change of contact in spectra, against 0.20 for predicting no change, though it met the bar in devices and, over all the spectra, for a change of channel", "least_change_taken_as_resolved": "0.45 eV"}, "hole barrier": {"bar": "missed, with an error of 0.23 eV in a change of contact in spectra, against 0.20 for predicting no change, though it met the bar in devices and, over all the spectra, for a change of channel", "least_change_taken_as_resolved": "0.45 eV"}}, "failed": {"a barrier's change between two contacts, against spectra": "an error in a change of 0.23 eV, against a bar of 0.40 and 0.20 for predicting no change, though it beat that against devices"}}, "limits": "This is an ideal, clean and static contact to an undoped sheet, unlike a metal that is evaporated straight onto one. The free sheet's edges are moved rigidly, which leaves out the contact's screening of the gap and the mixing of their states. Barriers read from transistors can be far lower. Only pure Fe, Co and Ni have spin, and no charge density wave is looked for, though a contact's free top layer can relax into one. The sheet can shift one thin slab's work function by up to about 0.3 eV.", "notes": ["its edges are moved with the potential at its middle, so once carriers enter a band that lies on one side, the barriers can be off by about 0.3 eV"], "definitions": "The electron barrier is the sheet's conduction edge less the Fermi level, and the hole barrier the Fermi level less its valence edge. The spacing is between the two facing planes of atoms. The work of separation parts the two without letting either relax.", "free_sheet": {"structure": "Janus 2H", "lattice_A": [3.233, 3.233], "ionisation_energy_eV": 5.216, "electron_affinity_eV": 3.286}, "values": {"electron_barrier_eV": 0.822, "hole_barrier_eV": 1.108, "work_function_of_slab_underside_eV": 4.063, "vacuum_level_change_on_adding_sheet_eV": 0.775, "rigid_work_of_separation_J_per_m2": 0.368, "spacing_between_outer_planes_A": 3.371}, "cells": [{"contact_thickness": "4 planes", "contact_strains": [0.0071, -0.0032], "area_A2": 72.42, "weight": 0.5, "values": {"electron_barrier_eV": 0.795, "hole_barrier_eV": 1.135, "work_function_of_slab_underside_eV": 4.046, "vacuum_level_change_on_adding_sheet_eV": 0.765, "rigid_work_of_separation_J_per_m2": 0.364, "spacing_between_outer_planes_A": 3.371}, "largest_force_eV_per_A": 0.026, "structure_from_learned_potential": {"cell_A": [[3.233, 0.0, 0.0], [0.0, 22.399, 0.0], [0.0, 0.0, 28.056]], "symbols": ["W", "S", "Se", "W", "S", "Se", "W", "S", "Se", "W", "S", "Se", "W", "S", "Se", "W", "S", "Se", "W", "S", "Se", "W", "S", "Se", "In", "In", "In", "In", "In", "In", "In", "In", "In", "In", "In", "In", "In", "In", "In", "In", "In", "In", "In", "In", "In", "In", "In", "In", "In", "In", "In", "In"], "positions_A": [[2.399, 3.916, 19.524], [2.397, 5.789, 21.046], [2.398, 5.772, 17.818], [4.013, 6.714, 19.509], [4.015, 8.591, 21.027], [4.018, 8.569, 17.798], [2.399, 9.514, 19.488], [2.397, 11.387, 21.009], [2.397, 11.372, 17.779], [4.013, 12.313, 19.473], [4.017, 14.178, 21.004], [4.02, 14.182, 17.776], [2.401, 15.113, 19.474], [2.399, 16.972, 21.016], [2.4, 16.99, 17.788], [4.015, 17.914, 19.491], [4.017, 19.771, 21.036], [4.018, 19.792, 17.809], [2.4, 20.715, 19.511], [2.398, 22.575, 21.052], [2.4, 22.587, 17.825], [4.015, 23.514, 19.524], [4.015, 25.382, 21.056], [4.016, 25.38, 17.829], [0.036, 19.219, 14.453], [-0.025, 16.018, 14.449], [-0.014, 12.802, 14.465], [0.067, 9.582, 14.46], [-0.041, 6.365, 14.446], [0.032, 3.176, 14.458], [-0.012, 0.0, 14.453], [1.616, 17.599, 11.932], [1.616, 14.399, 11.932], [1.616, 11.199, 11.932], [1.616, 8.0, 11.932], [1.616, 4.8, 11.932], [1.616, 1.6, 11.932], [1.616, 20.799, 11.932], [3.233, 15.999, 9.486], [3.233, 12.799, 9.486], [3.233, 9.6, 9.486], [3.233, 6.4, 9.486], [3.233, 3.2, 9.486], [3.233, 0.0, 9.486], [3.233, 19.199, 9.486], [1.616, 14.399, 7.0], [1.616, 11.199, 7.0], [1.616, 8.0, 7.0], [1.616, 4.8, 7.0], [1.616, 1.6, 7.0], [1.616, 20.799, 7.0], [1.616, 17.599, 7.0]]}, "structure_after_dft": {"cell_A": [[3.233, 0.0, 0.0], [0.0, 22.399, 0.0], [0.0, 0.0, 28.056]], "symbols": ["W", "S", "Se", "W", "S", "Se", "W", "S", "Se", "W", "S", "Se", "W", "S", "Se", "W", "S", "Se", "W", "S", "Se", "W", "S", "Se", "In", "In", "In", "In", "In", "In", "In", "In", "In", "In", "In", "In", "In", "In", "In", "In", "In", "In", "In", "In", "In", "In", "In", "In", "In", "In", "In", "In"], "positions_A": [[2.402, 3.916, 19.558], [2.399, 5.797, 21.07], [2.398, 5.767, 17.837], [4.015, 6.716, 19.53], [4.018, 8.598, 21.038], [4.019, 8.566, 17.805], [2.402, 9.516, 19.499], [2.399, 11.389, 21.017], [2.397, 11.376, 17.782], [4.015, 12.316, 19.484], [4.018, 14.177, 21.018], [4.019, 14.189, 17.784], [2.402, 15.116, 19.493], [2.399, 16.967, 21.042], [2.398, 16.998, 17.808], [4.015, 17.915, 19.522], [4.018, 19.766, 21.073], [4.019, 19.798, 17.839], [2.402, 20.714, 19.552], [2.399, 22.574, 21.094], [2.399, 22.588, 17.861], [4.015, 23.514, 19.567], [4.018, 25.387, 21.093], [4.019, 25.375, 17.86], [0.028, 19.218, 14.454], [-0.015, 16.02, 14.454], [-0.024, 12.803, 14.447], [0.06, 9.581, 14.449], [-0.046, 6.371, 14.45], [0.033, 3.18, 14.45], [-0.02, -0.0, 14.454], [1.616, 17.599, 11.931], [1.616, 14.399, 11.931], [1.616, 11.199, 11.931], [1.616, 8.0, 11.931], [1.616, 4.8, 11.931], [1.616, 1.6, 11.931], [1.616, 20.799, 11.931], [3.233, 15.999, 9.456], [3.233, 12.799, 9.456], [3.233, 9.6, 9.456], [3.233, 6.4, 9.456], [3.233, 3.2, 9.456], [3.233, 0.0, 9.456], [3.233, 19.199, 9.456], [1.616, 14.399, 6.961], [1.616, 11.199, 6.961], [1.616, 8.0, 6.961], [1.616, 4.8, 6.961], [1.616, 1.6, 6.961], [1.616, 20.799, 6.961], [1.616, 17.599, 6.961]]}}, {"contact_thickness": "5 planes", "contact_strains": [0.0071, -0.0032], "area_A2": 72.42, "weight": 0.5, "values": {"electron_barrier_eV": 0.85, "hole_barrier_eV": 1.08, "work_function_of_slab_underside_eV": 4.081, "vacuum_level_change_on_adding_sheet_eV": 0.785, "rigid_work_of_separation_J_per_m2": 0.372, "spacing_between_outer_planes_A": 3.371}, "largest_force_eV_per_A": 0.004, "structure_from_learned_potential": {"cell_A": [[3.233, 0.0, 0.0], [0.0, 22.399, 0.0], [0.0, 0.0, 30.57]], "symbols": ["W", "S", "Se", "W", "S", "Se", "W", "S", "Se", "W", "S", "Se", "W", "S", "Se", "W", "S", "Se", "W", "S", "Se", "W", "S", "Se", "In", "In", "In", "In", "In", "In", "In", "In", "In", "In", "In", "In", "In", "In", "In", "In", "In", "In", "In", "In", "In", "In", "In", "In", "In", "In", "In", "In", "In", "In", "In", "In", "In", "In", "In"], "positions_A": [[2.402, 3.916, 22.038], [2.4, 5.791, 23.558], [2.402, 5.771, 20.33], [4.017, 6.715, 22.02], [4.019, 8.593, 23.536], [4.022, 8.568, 20.308], [2.402, 9.515, 21.997], [2.4, 11.388, 23.517], [2.4, 11.372, 20.287], [4.017, 12.314, 21.98], [4.02, 14.179, 23.512], [4.023, 14.183, 20.283], [2.404, 15.115, 21.982], [2.402, 16.972, 23.525], [2.403, 16.992, 20.298], [4.018, 17.915, 22.0], [4.02, 19.77, 23.547], [4.021, 19.795, 20.321], [2.403, 20.716, 22.024], [2.401, 22.575, 23.566], [2.403, 22.589, 20.339], [4.017, 23.515, 22.038], [4.018, 25.382, 23.57], [4.02, 25.38, 20.343], [0.025, 19.216, 16.925], [-0.026, 16.016, 16.923], [-0.017, 12.806, 16.936], [0.053, 9.593, 16.93], [-0.036, 6.381, 16.92], [0.019, 3.188, 16.93], [-0.006, 0.003, 16.927], [1.616, 17.599, 14.428], [1.616, 14.399, 14.428], [1.616, 11.199, 14.428], [1.616, 8.0, 14.428], [1.616, 4.8, 14.428], [1.616, 1.6, 14.428], [1.616, 20.799, 14.428], [3.233, 15.999, 11.953], [3.233, 12.799, 11.953], [3.233, 9.6, 11.953], [3.233, 6.4, 11.953], [3.233, 3.2, 11.953], [3.233, 0.0, 11.953], [3.233, 19.199, 11.953], [1.616, 14.399, 9.477], [1.616, 11.199, 9.477], [1.616, 8.0, 9.477], [1.616, 4.8, 9.477], [1.616, 1.6, 9.477], [1.616, 20.799, 9.477], [1.616, 17.599, 9.477], [3.233, 12.799, 7.0], [3.233, 9.6, 7.0], [3.233, 6.4, 7.0], [3.233, 3.2, 7.0], [3.233, 0.0, 7.0], [3.233, 19.199, 7.0], [3.233, 15.999, 7.0]]}, "structure_after_dft": {"cell_A": [[3.233, 0.0, 0.0], [0.0, 22.399, 0.0], [0.0, 0.0, 30.57]], "symbols": ["W", "S", "Se", "W", "S", "Se", "W", "S", "Se", "W", "S", "Se", "W", "S", "Se", "W", "S", "Se", "W", "S", "Se", "W", "S", "Se", "In", "In", "In", "In", "In", "In", "In", "In", "In", "In", "In", "In", "In", "In", "In", "In", "In", "In", "In", "In", "In", "In", "In", "In", "In", "In", "In", "In", "In", "In", "In", "In", "In", "In", "In"], "positions_A": [[2.408, 3.919, 21.979], [2.404, 5.802, 23.487], [2.402, 5.767, 20.256], [4.02, 6.719, 21.946], [4.024, 8.602, 23.453], [4.026, 8.569, 20.221], [2.408, 9.52, 21.914], [2.403, 11.392, 23.433], [2.402, 11.38, 20.199], [4.019, 12.32, 21.9], [4.024, 14.178, 23.438], [4.026, 14.195, 20.204], [2.408, 15.119, 21.914], [2.404, 16.968, 23.466], [2.402, 17.004, 20.233], [4.019, 17.918, 21.947], [4.024, 19.769, 23.5], [4.025, 19.801, 20.268], [2.408, 20.718, 21.979], [2.404, 22.578, 23.52], [2.403, 22.59, 20.289], [4.02, 23.517, 21.993], [4.024, 25.392, 23.515], [4.025, 25.375, 20.284], [-0.0, 19.206, 16.875], [0.008, 16.007, 16.875], [-0.014, 12.801, 16.873], [0.021, 9.595, 16.872], [-0.019, 6.392, 16.872], [0.014, 3.195, 16.873], [-0.009, 0.002, 16.874], [1.616, 17.599, 14.431], [1.616, 14.399, 14.431], [1.616, 11.199, 14.431], [1.616, 8.0, 14.431], [1.616, 4.8, 14.431], [1.616, 1.6, 14.431], [1.616, 20.799, 14.431], [3.233, 15.999, 11.99], [3.233, 12.799, 11.99], [3.233, 9.6, 11.99], [3.233, 6.4, 11.99], [3.233, 3.2, 11.99], [3.233, 0.0, 11.99], [3.233, 19.199, 11.99], [1.616, 14.399, 9.571], [1.616, 11.199, 9.571], [1.616, 8.0, 9.571], [1.616, 4.8, 9.571], [1.616, 1.6, 9.571], [1.616, 20.799, 9.571], [1.616, 17.599, 9.571], [3.233, 12.799, 7.153], [3.233, 9.6, 7.153], [3.233, 6.4, 7.153], [3.233, 3.2, 7.153], [3.233, 0.0, 7.153], [3.233, 19.199, 7.153], [3.233, 15.999, 7.153]]}}], "notes_on_the_results": {"notes": ["the sheet is polar, so its ionisation energy and affinity are those of the side that faces the contact; on the free sheet's far side the vacuum level differs from that side's by +0.71 eV, in r²SCAN"]}, "run_times": ["starting structure from the learned potential PET-MAD, 2 runs (52 to 59 atoms): 31 to 52 s each on 16 vCPUs (AMD EPYC).", "r²SCAN+rVV10 relaxation in our DFT code, 2 runs (52 to 59 atoms): 411 to 480 s each on 16 vCPUs (AMD EPYC, Intel Xeon).", "r²SCAN+rVV10 single point in our DFT code, 2 runs (52 to 59 atoms): 129 to 381 s each on 16 vCPUs (AMD EPYC, Intel Xeon).", "r²SCAN+rVV10 single points on the whole and its two parts in our DFT code, 2 runs (52 to 59 atoms): 319 to 535 s each on 16 vCPUs (Intel Xeon)."]}